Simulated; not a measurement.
{"series": "A molecule breaks one of a surface atom's bonds (the proton's relay: none; the surface: α-cristobalite SiO₂(101) with 4.9 single silanols per nm²; the site: 1; the bond: to *S (a back bond); the atom's end groups: F; the atom's bonds to the solid: 3; the atom's replaced neighbours: 1 S)", "what_changes": "the etchant", "about": "These values are gathered from the members' own records, and the series may have further members that aren't given here. A pair of members is compared in the methods that have both. The methods disagree on it if two put it in opposite orders, each by more than any stated margin, and it's otherwise too close to tell if one is within that margin. Signs are counted likewise. A percentage is null where the mean size is within the margin. Agreement between methods doesn't show that they're right.", "quantities": [{"quantity": "the barrier from the lowest earlier minimum on the surface to the saddle, in eV", "methods_and_checks": ["Plane-wave PAW DFT on slabs in VASP 6.6.1, with no zero-point terms. A learned potential proposed the structures, r²SCAN+rVV10 converged them, and any other method is a single point on those. Where 17 saddles from the same search were set against experiments, mostly for small molecules on silicon and metals, r²SCAN+rVV10's energy from the gas was off by 0.38 eV on average (70% of their mean size), and too low in 16. Against seven measured activation energies of eliminations from silanes, halodisilanes and germanes in the gas, r²SCAN+rVV10 with zero-point terms was off by 0.18 eV on average (8%), and missed our mark on the changes between like reactions (0.28 eV off, or about 100% of their mean size). On those molecules ωB97M-V (7%) and CCSD(T) (5%) met our marks. The highest step of one atom's removal didn't predict the measured activation energies of eight whole etches of Si and SiO₂, and missed our mark. Three of those, all by halogens or their atoms, had a stage for which no path to a stable product was found, and the other five were off by 0.8 eV on average (about 80%). These checks, and any counts of repeated searches, are from calculations in our DFT code, another code. The quickest 26 of 28 steps that were searched afresh in both codes had the same sort of outcome, though in one a search found only a part of the path. Their r²SCAN+rVV10 barriers and other energies differed by a mean 0.018 eV (under 2%), and by at most 0.05 eV but for two reaction energies (0.13 and 0.28 eV), whose searches probably found different products. The other 2 weren't compared. RPBE has no dispersion term, so can put a state that dispersion binds, as it does a large adsorbed molecule, far too high. The methods' agreement is therefore also counted without it. A value “on a cluster” is a hybrid's on the slab, corrected to the named method on a cluster that is cut from it, and so isn't independent of that hybrid's."], "members": [{"member": "CH₃F", "r²SCAN+rVV10": 1.79, "CCSD(T) on a cluster": 2.17, "HSE06-D3(BJ)": 1.98, "rev-vdW-DF2": 1.66, "RPBE": 1.79, "ωB97M-V on a cluster": 2.11}, {"member": "HCl", "r²SCAN+rVV10": 1.43, "HSE06-D3(BJ)": 1.48, "rev-vdW-DF2": 1.37, "RPBE": 1.48}, {"member": "HF", "note": "Its own record lists a doubt.", "r²SCAN+rVV10": 1.61, "CCSD(T) on a cluster": 1.94, "HSE06-D3(BJ)": 1.76, "rev-vdW-DF2": 1.56, "RPBE": 1.76, "ωB97M-V on a cluster": 1.81}, {"member": "H₂O", "r²SCAN+rVV10": 1.6, "CCSD(T) on a cluster": 1.92, "HSE06-D3(BJ)": 1.75, "rev-vdW-DF2": 1.6, "RPBE": 1.96, "ωB97M-V on a cluster": 1.83}], "agreement": {"margin": 0.03, "all methods but CCSD(T) on a cluster and RPBE and ωB97M-V on a cluster": {"on_each_member's_sign": {"agree": 4, "disagree": 0}, "on_each_pair's_order": {"agree": 5, "disagree": 0, "too_close_to_tell": 1}}, "all methods": {"on_each_member's_sign": {"agree": 4, "disagree": 0}, "on_each_pair's_order": {"agree": 3, "disagree": 1, "too_close_to_tell": 2}}, "HSE06-D3(BJ) against r²SCAN+rVV10": {"on_each_member's_sign": {"agree": 4, "disagree": 0}, "on_each_pair's_order": {"agree": 5, "disagree": 0, "too_close_to_tell": 1}, "mean_difference": 0.135, "mean_absolute_difference_as_percent_of_the_mean_size": 8.4, "mean_absolute_difference_in_changes_between_members_as_percent_of_their_mean_size": 38.5}, "rev-vdW-DF2 against r²SCAN+rVV10": {"on_each_member's_sign": {"agree": 4, "disagree": 0}, "on_each_pair's_order": {"agree": 5, "disagree": 0, "too_close_to_tell": 1}, "mean_difference": -0.06, "mean_absolute_difference_as_percent_of_the_mean_size": 3.7, "mean_absolute_difference_in_changes_between_members_as_percent_of_their_mean_size": 36.7}, "RPBE against r²SCAN+rVV10": {"on_each_member's_sign": {"agree": 4, "disagree": 0}, "on_each_pair's_order": {"agree": 3, "disagree": 1, "too_close_to_tell": 2}, "mean_difference": 0.14, "mean_absolute_difference_as_percent_of_the_mean_size": 8.7, "mean_absolute_difference_in_changes_between_members_as_percent_of_their_mean_size": 108.3}, "CCSD(T) on a cluster against r²SCAN+rVV10": {"on_each_member's_sign": {"agree": 3, "disagree": 0}, "on_each_pair's_order": {"agree": 2, "disagree": 0, "too_close_to_tell": 1}, "mean_difference": 0.343, "mean_absolute_difference_as_percent_of_the_mean_size": 20.6, "mean_absolute_difference_in_changes_between_members_as_percent_of_their_mean_size": 31.6}, "ωB97M-V on a cluster against r²SCAN+rVV10": {"on_each_member's_sign": {"agree": 3, "disagree": 0}, "on_each_pair's_order": {"agree": 2, "disagree": 0, "too_close_to_tell": 1}, "mean_difference": 0.25, "mean_absolute_difference_as_percent_of_the_mean_size": 15.0, "mean_absolute_difference_in_changes_between_members_as_percent_of_their_mean_size": 63.2}}}, {"quantity": "the largest rise on the whole way from the reactants to the products, any desorption included, in eV", "methods_and_checks": ["Plane-wave PAW DFT on slabs in VASP 6.6.1, with no zero-point terms. A learned potential proposed the structures, r²SCAN+rVV10 converged them, and any other method is a single point on those. Where 17 saddles from the same search were set against experiments, mostly for small molecules on silicon and metals, r²SCAN+rVV10's energy from the gas was off by 0.38 eV on average (70% of their mean size), and too low in 16. Against seven measured activation energies of eliminations from silanes, halodisilanes and germanes in the gas, r²SCAN+rVV10 with zero-point terms was off by 0.18 eV on average (8%), and missed our mark on the changes between like reactions (0.28 eV off, or about 100% of their mean size). On those molecules ωB97M-V (7%) and CCSD(T) (5%) met our marks. The highest step of one atom's removal didn't predict the measured activation energies of eight whole etches of Si and SiO₂, and missed our mark. Three of those, all by halogens or their atoms, had a stage for which no path to a stable product was found, and the other five were off by 0.8 eV on average (about 80%). These checks, and any counts of repeated searches, are from calculations in our DFT code, another code. The quickest 26 of 28 steps that were searched afresh in both codes had the same sort of outcome, though in one a search found only a part of the path. Their r²SCAN+rVV10 barriers and other energies differed by a mean 0.018 eV (under 2%), and by at most 0.05 eV but for two reaction energies (0.13 and 0.28 eV), whose searches probably found different products. The other 2 weren't compared. RPBE has no dispersion term, so can put a state that dispersion binds, as it does a large adsorbed molecule, far too high. The methods' agreement is therefore also counted without it. A value “on a cluster” is a hybrid's on the slab, corrected to the named method on a cluster that is cut from it, and so isn't independent of that hybrid's."], "members": [{"member": "CH₃F", "r²SCAN+rVV10": 1.79, "CCSD(T) on a cluster": 2.17, "HSE06-D3(BJ)": 1.98, "rev-vdW-DF2": 1.66, "RPBE": 1.79, "ωB97M-V on a cluster": 2.11}, {"member": "HCl", "r²SCAN+rVV10": 1.43, "HSE06-D3(BJ)": 1.48, "rev-vdW-DF2": 1.37, "RPBE": 1.6}, {"member": "HF", "note": "Its own record lists a doubt.", "r²SCAN+rVV10": 1.61, "CCSD(T) on a cluster": 1.94, "HSE06-D3(BJ)": 1.76, "rev-vdW-DF2": 1.56, "RPBE": 1.76, "ωB97M-V on a cluster": 1.81}, {"member": "H₂O", "r²SCAN+rVV10": 1.6, "CCSD(T) on a cluster": 1.92, "HSE06-D3(BJ)": 1.75, "rev-vdW-DF2": 1.6, "RPBE": 1.96, "ωB97M-V on a cluster": 1.83}], "agreement": {"margin": 0.03, "all methods but CCSD(T) on a cluster and RPBE and ωB97M-V on a cluster": {"on_each_member's_sign": {"agree": 4, "disagree": 0}, "on_each_pair's_order": {"agree": 5, "disagree": 0, "too_close_to_tell": 1}}, "all methods": {"on_each_member's_sign": {"agree": 4, "disagree": 0}, "on_each_pair's_order": {"agree": 3, "disagree": 1, "too_close_to_tell": 2}}, "HSE06-D3(BJ) against r²SCAN+rVV10": {"on_each_member's_sign": {"agree": 4, "disagree": 0}, "on_each_pair's_order": {"agree": 5, "disagree": 0, "too_close_to_tell": 1}, "mean_difference": 0.135, "mean_absolute_difference_as_percent_of_the_mean_size": 8.4, "mean_absolute_difference_in_changes_between_members_as_percent_of_their_mean_size": 38.5}, "rev-vdW-DF2 against r²SCAN+rVV10": {"on_each_member's_sign": {"agree": 4, "disagree": 0}, "on_each_pair's_order": {"agree": 5, "disagree": 0, "too_close_to_tell": 1}, "mean_difference": -0.06, "mean_absolute_difference_as_percent_of_the_mean_size": 3.7, "mean_absolute_difference_in_changes_between_members_as_percent_of_their_mean_size": 36.7}, "RPBE against r²SCAN+rVV10": {"on_each_member's_sign": {"agree": 4, "disagree": 0}, "on_each_pair's_order": {"agree": 3, "disagree": 1, "too_close_to_tell": 2}, "mean_difference": 0.17, "mean_absolute_difference_as_percent_of_the_mean_size": 10.6, "mean_absolute_difference_in_changes_between_members_as_percent_of_their_mean_size": 100.9}, "CCSD(T) on a cluster against r²SCAN+rVV10": {"on_each_member's_sign": {"agree": 3, "disagree": 0}, "on_each_pair's_order": {"agree": 2, "disagree": 0, "too_close_to_tell": 1}, "mean_difference": 0.343, "mean_absolute_difference_as_percent_of_the_mean_size": 20.6, "mean_absolute_difference_in_changes_between_members_as_percent_of_their_mean_size": 31.6}, "ωB97M-V on a cluster against r²SCAN+rVV10": {"on_each_member's_sign": {"agree": 3, "disagree": 0}, "on_each_pair's_order": {"agree": 2, "disagree": 0, "too_close_to_tell": 1}, "mean_difference": 0.25, "mean_absolute_difference_as_percent_of_the_mean_size": 15.0, "mean_absolute_difference_in_changes_between_members_as_percent_of_their_mean_size": 63.2}}}, {"quantity": "the saddle's energy from the gas, in eV", "methods_and_checks": ["Plane-wave PAW DFT on slabs in VASP 6.6.1, with no zero-point terms. A learned potential proposed the structures, r²SCAN+rVV10 converged them, and any other method is a single point on those. Where 17 saddles from the same search were set against experiments, mostly for small molecules on silicon and metals, r²SCAN+rVV10's energy from the gas was off by 0.38 eV on average (70% of their mean size), and too low in 16. Against seven measured activation energies of eliminations from silanes, halodisilanes and germanes in the gas, r²SCAN+rVV10 with zero-point terms was off by 0.18 eV on average (8%), and missed our mark on the changes between like reactions (0.28 eV off, or about 100% of their mean size). On those molecules ωB97M-V (7%) and CCSD(T) (5%) met our marks. The highest step of one atom's removal didn't predict the measured activation energies of eight whole etches of Si and SiO₂, and missed our mark. Three of those, all by halogens or their atoms, had a stage for which no path to a stable product was found, and the other five were off by 0.8 eV on average (about 80%). These checks, and any counts of repeated searches, are from calculations in our DFT code, another code. The quickest 26 of 28 steps that were searched afresh in both codes had the same sort of outcome, though in one a search found only a part of the path. Their r²SCAN+rVV10 barriers and other energies differed by a mean 0.018 eV (under 2%), and by at most 0.05 eV but for two reaction energies (0.13 and 0.28 eV), whose searches probably found different products. The other 2 weren't compared. RPBE has no dispersion term, so can put a state that dispersion binds, as it does a large adsorbed molecule, far too high. The methods' agreement is therefore also counted without it. A value “on a cluster” is a hybrid's on the slab, corrected to the named method on a cluster that is cut from it, and so isn't independent of that hybrid's."], "members": [{"member": "CH₃F", "r²SCAN+rVV10": 1.37, "CCSD(T) on a cluster": 1.79, "HSE06-D3(BJ)": 1.61, "rev-vdW-DF2": 1.29, "RPBE": 1.76, "ωB97M-V on a cluster": 1.72}, {"member": "HCl", "r²SCAN+rVV10": 0.94, "CCSD(T) on a cluster": 1.21, "HSE06-D3(BJ)": 1.0, "rev-vdW-DF2": 0.91, "RPBE": 1.34, "ωB97M-V on a cluster": 1.1}, {"member": "HF", "note": "Its own record lists a doubt.", "r²SCAN+rVV10": 0.87, "CCSD(T) on a cluster": 1.25, "HSE06-D3(BJ)": 1.07, "rev-vdW-DF2": 0.89, "RPBE": 1.33, "ωB97M-V on a cluster": 1.1}, {"member": "H₂O", "r²SCAN+rVV10": 0.97, "CCSD(T) on a cluster": 1.34, "HSE06-D3(BJ)": 1.15, "rev-vdW-DF2": 1.02, "RPBE": 1.67, "ωB97M-V on a cluster": 1.23}], "agreement": {"margin": 0.03, "all methods but CCSD(T) on a cluster and RPBE and ωB97M-V on a cluster": {"on_each_member's_sign": {"agree": 4, "disagree": 0}, "on_each_pair's_order": {"agree": 4, "disagree": 1, "too_close_to_tell": 1}}, "all methods": {"on_each_member's_sign": {"agree": 4, "disagree": 0}, "on_each_pair's_order": {"agree": 4, "disagree": 1, "too_close_to_tell": 1}}, "HSE06-D3(BJ) against r²SCAN+rVV10": {"on_each_member's_sign": {"agree": 4, "disagree": 0}, "on_each_pair's_order": {"agree": 4, "disagree": 1, "too_close_to_tell": 1}, "mean_difference": 0.17, "mean_absolute_difference_as_percent_of_the_mean_size": 16.4, "mean_absolute_difference_in_changes_between_members_as_percent_of_their_mean_size": 36.6}, "rev-vdW-DF2 against r²SCAN+rVV10": {"on_each_member's_sign": {"agree": 4, "disagree": 0}, "on_each_pair's_order": {"agree": 4, "disagree": 0, "too_close_to_tell": 2}, "mean_difference": -0.01, "mean_absolute_difference_as_percent_of_the_mean_size": 4.3, "mean_absolute_difference_in_changes_between_members_as_percent_of_their_mean_size": 28.8}, "CCSD(T) on a cluster against r²SCAN+rVV10": {"on_each_member's_sign": {"agree": 4, "disagree": 0}, "on_each_pair's_order": {"agree": 4, "disagree": 1, "too_close_to_tell": 1}, "mean_difference": 0.36, "mean_absolute_difference_as_percent_of_the_mean_size": 34.7, "mean_absolute_difference_in_changes_between_members_as_percent_of_their_mean_size": 30.1}, "RPBE against r²SCAN+rVV10": {"on_each_member's_sign": {"agree": 4, "disagree": 0}, "on_each_pair's_order": {"agree": 4, "disagree": 0, "too_close_to_tell": 2}, "mean_difference": 0.488, "mean_absolute_difference_as_percent_of_the_mean_size": 47.0, "mean_absolute_difference_in_changes_between_members_as_percent_of_their_mean_size": 64.7}, "ωB97M-V on a cluster against r²SCAN+rVV10": {"on_each_member's_sign": {"agree": 4, "disagree": 0}, "on_each_pair's_order": {"agree": 4, "disagree": 0, "too_close_to_tell": 2}, "mean_difference": 0.25, "mean_absolute_difference_as_percent_of_the_mean_size": 24.1, "mean_absolute_difference_in_changes_between_members_as_percent_of_their_mean_size": 39.2}}}, {"quantity": "the adsorption energy, in eV", "methods_and_checks": ["Plane-wave PAW DFT on slabs in VASP 6.6.1, with no zero-point terms. A learned potential proposed the structures, r²SCAN+rVV10 converged them, and any other method is a single point on those. Where 17 saddles from the same search were set against experiments, mostly for small molecules on silicon and metals, r²SCAN+rVV10's energy from the gas was off by 0.38 eV on average (70% of their mean size), and too low in 16. Against seven measured activation energies of eliminations from silanes, halodisilanes and germanes in the gas, r²SCAN+rVV10 with zero-point terms was off by 0.18 eV on average (8%), and missed our mark on the changes between like reactions (0.28 eV off, or about 100% of their mean size). On those molecules ωB97M-V (7%) and CCSD(T) (5%) met our marks. The highest step of one atom's removal didn't predict the measured activation energies of eight whole etches of Si and SiO₂, and missed our mark. Three of those, all by halogens or their atoms, had a stage for which no path to a stable product was found, and the other five were off by 0.8 eV on average (about 80%). These checks, and any counts of repeated searches, are from calculations in our DFT code, another code. The quickest 26 of 28 steps that were searched afresh in both codes had the same sort of outcome, though in one a search found only a part of the path. Their r²SCAN+rVV10 barriers and other energies differed by a mean 0.018 eV (under 2%), and by at most 0.05 eV but for two reaction energies (0.13 and 0.28 eV), whose searches probably found different products. The other 2 weren't compared. RPBE has no dispersion term, so can put a state that dispersion binds, as it does a large adsorbed molecule, far too high. The methods' agreement is therefore also counted without it. A value “on a cluster” is a hybrid's on the slab, corrected to the named method on a cluster that is cut from it, and so isn't independent of that hybrid's."], "members": [{"member": "CH₃F", "r²SCAN+rVV10": -0.42, "CCSD(T) on a cluster": -0.37, "HSE06-D3(BJ)": -0.37, "rev-vdW-DF2": -0.37, "RPBE": -0.03, "ωB97M-V on a cluster": -0.38}, {"member": "HCl", "r²SCAN+rVV10": -0.49, "HSE06-D3(BJ)": -0.48, "rev-vdW-DF2": -0.45, "RPBE": -0.14}, {"member": "HF", "note": "Its own record lists a doubt.", "r²SCAN+rVV10": -0.74, "CCSD(T) on a cluster": -0.69, "HSE06-D3(BJ)": -0.7, "rev-vdW-DF2": -0.67, "RPBE": -0.43, "ωB97M-V on a cluster": -0.7}, {"member": "H₂O", "r²SCAN+rVV10": -0.63, "CCSD(T) on a cluster": -0.58, "HSE06-D3(BJ)": -0.59, "rev-vdW-DF2": -0.58, "RPBE": -0.3, "ωB97M-V on a cluster": -0.59}], "agreement": {"margin": 0.03, "all methods but CCSD(T) on a cluster and RPBE and ωB97M-V on a cluster": {"on_each_member's_sign": {"agree": 4, "disagree": 0}, "on_each_pair's_order": {"agree": 6, "disagree": 0}}, "all methods": {"on_each_member's_sign": {"agree": 3, "disagree": 0, "too_close_to_tell": 1}, "on_each_pair's_order": {"agree": 6, "disagree": 0}}, "HSE06-D3(BJ) against r²SCAN+rVV10": {"on_each_member's_sign": {"agree": 4, "disagree": 0}, "on_each_pair's_order": {"agree": 6, "disagree": 0}, "mean_difference": 0.035, "mean_absolute_difference_as_percent_of_the_mean_size": 6.1, "mean_absolute_difference_in_changes_between_members_as_percent_of_their_mean_size": 10.9}, "rev-vdW-DF2 against r²SCAN+rVV10": {"on_each_member's_sign": {"agree": 4, "disagree": 0}, "on_each_pair's_order": {"agree": 6, "disagree": 0}, "mean_difference": 0.0525, "mean_absolute_difference_as_percent_of_the_mean_size": 9.2, "mean_absolute_difference_in_changes_between_members_as_percent_of_their_mean_size": 8.2}, "RPBE against r²SCAN+rVV10": {"on_each_member's_sign": {"agree": 3, "disagree": 0, "too_close_to_tell": 1}, "on_each_pair's_order": {"agree": 6, "disagree": 0}, "mean_difference": 0.345, "mean_absolute_difference_as_percent_of_the_mean_size": 60.5, "mean_absolute_difference_in_changes_between_members_as_percent_of_their_mean_size": 23.6}, "CCSD(T) on a cluster against r²SCAN+rVV10": {"on_each_member's_sign": {"agree": 3, "disagree": 0}, "on_each_pair's_order": {"agree": 3, "disagree": 0}, "mean_difference": 0.05, "mean_absolute_difference_as_percent_of_the_mean_size": 8.4, "mean_absolute_difference_in_changes_between_members_as_percent_of_their_mean_size": 0.0}, "ωB97M-V on a cluster against r²SCAN+rVV10": {"on_each_member's_sign": {"agree": 3, "disagree": 0}, "on_each_pair's_order": {"agree": 3, "disagree": 0}, "mean_difference": 0.04, "mean_absolute_difference_as_percent_of_the_mean_size": 6.7, "mean_absolute_difference_in_changes_between_members_as_percent_of_their_mean_size": 0.0}}}, {"quantity": "the reaction energy, in eV", "methods_and_checks": ["Plane-wave PAW DFT on slabs in VASP 6.6.1, with no zero-point terms. A learned potential proposed the structures, r²SCAN+rVV10 converged them, and any other method is a single point on those. Where 17 saddles from the same search were set against experiments, mostly for small molecules on silicon and metals, r²SCAN+rVV10's energy from the gas was off by 0.38 eV on average (70% of their mean size), and too low in 16. Against seven measured activation energies of eliminations from silanes, halodisilanes and germanes in the gas, r²SCAN+rVV10 with zero-point terms was off by 0.18 eV on average (8%), and missed our mark on the changes between like reactions (0.28 eV off, or about 100% of their mean size). On those molecules ωB97M-V (7%) and CCSD(T) (5%) met our marks. The highest step of one atom's removal didn't predict the measured activation energies of eight whole etches of Si and SiO₂, and missed our mark. Three of those, all by halogens or their atoms, had a stage for which no path to a stable product was found, and the other five were off by 0.8 eV on average (about 80%). These checks, and any counts of repeated searches, are from calculations in our DFT code, another code. The quickest 26 of 28 steps that were searched afresh in both codes had the same sort of outcome, though in one a search found only a part of the path. Their r²SCAN+rVV10 barriers and other energies differed by a mean 0.018 eV (under 2%), and by at most 0.05 eV but for two reaction energies (0.13 and 0.28 eV), whose searches probably found different products. The other 2 weren't compared. RPBE has no dispersion term, so can put a state that dispersion binds, as it does a large adsorbed molecule, far too high. The methods' agreement is therefore also counted without it. A value “on a cluster” is a hybrid's on the slab, corrected to the named method on a cluster that is cut from it, and so isn't independent of that hybrid's."], "members": [{"member": "CH₃F", "note": "It's to the lowest product found.", "r²SCAN+rVV10": -0.68, "HSE06-D3(BJ)": -0.54, "rev-vdW-DF2": -0.45, "RPBE": 0.35}, {"member": "HCl", "note": "It's to the lowest product found. The path's own is +0.58 eV in r²SCAN+rVV10. ", "r²SCAN+rVV10": 0.51, "HSE06-D3(BJ)": 0.56, "rev-vdW-DF2": 0.63, "RPBE": 1.28}, {"member": "HF", "note": "Its own record lists a doubt.", "r²SCAN+rVV10": -0.2, "CCSD(T) on a cluster": -0.12, "HSE06-D3(BJ)": -0.01, "rev-vdW-DF2": 0.03, "RPBE": 0.61, "ωB97M-V on a cluster": -0.12}, {"member": "H₂O", "note": "It's to the lowest product found. The path's own is +0.27 eV in r²SCAN+rVV10.", "r²SCAN+rVV10": 0.06, "HSE06-D3(BJ)": 0.21, "rev-vdW-DF2": 0.27, "RPBE": 0.94}], "agreement": {"margin": 0.03, "all methods but RPBE and CCSD(T) on a cluster and ωB97M-V on a cluster": {"on_each_member's_sign": {"agree": 3, "disagree": 0, "too_close_to_tell": 1}, "on_each_pair's_order": {"agree": 6, "disagree": 0}}, "all methods": {"on_each_member's_sign": {"agree": 2, "disagree": 2}, "on_each_pair's_order": {"agree": 6, "disagree": 0}}, "HSE06-D3(BJ) against r²SCAN+rVV10": {"on_each_member's_sign": {"agree": 3, "disagree": 0, "too_close_to_tell": 1}, "on_each_pair's_order": {"agree": 6, "disagree": 0}, "mean_difference": 0.133, "mean_absolute_difference_as_percent_of_the_mean_size": 36.6, "mean_absolute_difference_in_changes_between_members_as_percent_of_their_mean_size": 11.2}, "rev-vdW-DF2 against r²SCAN+rVV10": {"on_each_member's_sign": {"agree": 3, "disagree": 0, "too_close_to_tell": 1}, "on_each_pair's_order": {"agree": 6, "disagree": 0}, "mean_difference": 0.198, "mean_absolute_difference_as_percent_of_the_mean_size": 54.5, "mean_absolute_difference_in_changes_between_members_as_percent_of_their_mean_size": 9.1}, "RPBE against r²SCAN+rVV10": {"on_each_member's_sign": {"agree": 2, "disagree": 2}, "on_each_pair's_order": {"agree": 6, "disagree": 0}, "mean_difference": 0.873, "mean_absolute_difference_as_percent_of_the_mean_size": 240.7, "mean_absolute_difference_in_changes_between_members_as_percent_of_their_mean_size": 22.2}}}]}